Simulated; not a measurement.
{"reaction": "[InPh3]2 → 2 InPh3", "what": "Splitting the dimer of triphenylindium, in the gas", "ligands": {"Ph": "phenyl"}, "about": "Each species is calculated as one uncharged molecule in vacuum, in its lowest form found, whatever its form in a real solid, liquid or vapour. Molecules are chosen to fill series, and some have never been made.", "series": ["Splitting the dimer of MPh3, in the gas", "Splitting the dimer of InZ3, in the gas"], "method": {"program": "The DFT code, in Gaussian basis sets, with all electrons and scalar relativity (X2C).", "structures": "Shapes, conformers and spins were searched with the learned potential OrbMol-v2. The lowest few of each spin were then relaxed in PBE0-D3(BJ), which also gave the harmonic vibrations. That used x2c-TZVPPall on C and H, and the energies' basis on other atoms.", "energies": "Single points on those structures, each with a search for lower electronic states, in x2c-TZVPPall (quadruple zeta from K on) with added diffuse functions, and with no counterpoise correction. Open shells are unrestricted, and so is a singlet where that lowers it. Each species has the spin that is lowest in ωB97M-V, which is the main method. ωB97M(2) is a double hybrid.", "thermal_terms": "An ideal gas at 1 bar, of rigid rotors with PBE0-D3(BJ)'s unscaled harmonic vibrations. The entropy of modes under about 100 cm⁻¹ is damped by Grimme's formula. Only one conformer counts, so entropies and free energies of floppy molecules are rough. All the methods share these terms, and the spin–orbit shift.", "charges_and_bond_orders": "Intrinsic charges and spin populations come from the DFT code's own form of intrinsic atomic orbitals, and bond orders are Wiberg–Mayer indices in similar orbitals.", "spin_orbit_coupling": "Its shift is that of self-consistent two-component PBE0, in a triple-zeta basis with spin–orbit core potentials on heavy atoms. A light degenerate radical has its first-order lowering instead, and a free F, Cl or Br atom has its hydride's shift plus that lowering (an atom's from the DFT code's built-in PBE atom)."}, "check_against_measurements": "This reaction counts as unchecked, as the check had too few cases like it. On 20 measured enthalpies of splitting dimers (halides of Li, Na, K, Al, Ga, In, Sn and Fe, and Al2Me6), ωB97M-V is off by a mean of 5 kJ/mol (3.1%), and passes the marks that were set beforehand.", "check_of_the_search": "Of 139 random reactions that were searched again, with 2.5 times the effort and other random starts, 0 of 263 species and 2 of 32 saddles came out over 4 kJ/mol lower. The largest fall in a barrier was 41 kJ/mol (13%). The reaction enthalpies moved by a mean of 0.1 kJ/mol (0.04%). That leaves out 1 whose repeat hadn't ended.", "products_less_reactants": {"enthalpy_at_298_K_kJ_per_mol": {"ωB97M-V": 103.1, "PBE0-D3(BJ)": 95.0, "r²SCAN-D4": 92.7, "ωB97M(2)": 103.3}, "agreement": "The 4 values agree on its sign. They span 11 kJ/mol, or 10% of ωB97M-V's.", "its_parts_kJ_per_mol": {"ωB97M-V electronic energy": 108.9, "spin–orbit shift": -0.2, "PBE0-D3(BJ) zero-point energy": -3.7, "heating to 298 K": -2.0}, "PBE0-D3(BJ)_entropy_at_298_K_J_per_mol_K": 197, "ωB97M-V_Gibbs_energy_at_1_bar_kJ_per_mol": {"298 K": 44, "500 K": 1, "700 K": -41}, "D3(BJ)_dispersion's_part_of_PBE0's_value_kJ_per_mol": 79.4}, "ceilings_on_the_rate": {"method": "A rough ceiling, as no path was searched: the equilibrium constant, times the rate at which the two products would rejoin if every collision of hard spheres 5 Å across did so, and at most kT/h. A barrier to rejoining, a change of spin or the need to line up makes the real rate lower, perhaps by powers of ten. It's the forward rate alone, in the high-pressure limit, so a small molecule at a reactor's pressure can be far slower, and a surface far faster. The rates aren't checked against measurements, and an error of 10 kJ/mol changes one 8-fold at 300 °C. The methods share their entropies, whose error can be tenfold too, and isn't in the spread.", "200 °C": {"log10_of_the_rate_per_s": {"ωB97M-V": 8.4, "PBE0-D3(BJ)": 9.3, "r²SCAN-D4": 9.5, "ωB97M(2)": 8.4}, "spread_across_methods_in_powers_of_ten": 1.2, "in_ωB97M-V": {"set_by": "the products' parting", "ΔH_kJ_per_mol": 100, "log10_of_the_prefactor_of_exp(−ΔH/RT)_per_s": 19.5}}, "300 °C": {"log10_of_the_rate_per_s": {"ωB97M-V": 10.4, "PBE0-D3(BJ)": 11.1, "r²SCAN-D4": 11.4, "ωB97M(2)": 10.4}, "spread_across_methods_in_powers_of_ten": 1.0, "in_ωB97M-V": {"set_by": "the products' parting", "ΔH_kJ_per_mol": 99, "log10_of_the_prefactor_of_exp(−ΔH/RT)_per_s": 19.4}}, "400 °C": {"log10_of_the_rate_per_s": {"ωB97M-V": 11.8, "PBE0-D3(BJ)": 12.5, "r²SCAN-D4": 12.6, "ωB97M(2)": 11.8}, "spread_across_methods_in_powers_of_ten": 0.8, "in_ωB97M-V": {"set_by": "the products' parting", "ΔH_kJ_per_mol": 97, "log10_of_the_prefactor_of_exp(−ΔH/RT)_per_s": 19.4}}}, "species": [{"species": "[InPh3]2", "name": "triphenylindium dimer", "formula": "C36H30In2", "spin": "singlet", "starts_relaxed": {"by the learned potential": 72, "by DFT, until clearly higher": 4}, "in_PBE0-D3(BJ)": {"bonds_to_the_centre": [{"ligand": "Ph", "count": 3, "distances_Å": {"In–C": 2.149}, "bond_order": 0.84, "relaxed_force_constant_N_per_m": 198, "ligand's_intrinsic_charge_e": -0.29}, {"ligand": "Ph", "count": 1, "binds": "bridging", "distances_Å": {"In–C": [2.185, 2.832]}, "sum_of_those_bonds'_orders": 0.88, "ligand's_intrinsic_charge_e": -0.23}, {"ligand": "Ph", "count": 1, "distances_Å": {"In–C": 2.16}, "bond_order": 0.82, "relaxed_force_constant_N_per_m": 191, "ligand's_intrinsic_charge_e": -0.31}, {"ligand": "Ph", "count": 1, "distances_Å": {"In–C": 2.181}, "bond_order": 0.77, "relaxed_force_constant_N_per_m": 170, "ligand's_intrinsic_charge_e": -0.23}], "angles_degrees": {"C–In–C": [117, 120]}, "distance_between_the_centres_Å": 3.597, "bond_order_between_the_centres": 0.06, "centre's_charge_e": {"intrinsic": 0.83, "Bader": 1.3}, "dipole_moment_D": 0.98, "highest_filled_level_eV": -6.93, "orbital_gap_eV": 5.49, "zero_point_energy_kJ_per_mol": 1426.4, "entropy_at_298_K_J_per_mol_K": 909, "strongest_harmonic_infrared_bands_[cm⁻¹,km/mol]": [[265, 82], [723, 252], [747, 90], [3192, 98], [3207, 130]], "atoms_Å": "In 0.000 0.000 0.000; C 1.360 -2.206 1.771; C 1.825 -2.785 2.944; C 1.700 -2.111 4.149; C 1.110 -0.856 4.175; C 0.643 -0.284 2.999; C 0.755 -0.948 1.774; H 1.465 -2.765 0.848; H 2.283 -3.767 2.911; H 2.062 -2.561 5.066; H 1.012 -0.321 5.113; H 0.188 0.701 3.045; C 0.482 0.212 -3.096; C 1.167 0.118 -4.297; C 2.357 -0.592 -4.361; C 2.860 -1.198 -3.220; C 2.176 -1.090 -2.016; C 0.968 -0.382 -1.921; H -0.461 0.748 -3.076; H 0.761 0.575 -5.191; H 2.883 -0.685 -5.303; H 3.788 -1.757 -3.267; H 2.593 -1.562 -1.132; C -1.200 2.747 -0.850; C -1.993 3.883 -0.756; C -2.809 4.069 0.350; C -2.819 3.120 1.362; C -2.023 1.988 1.259; C -1.202 1.773 0.150; H -0.565 2.631 -1.723; H -1.973 4.624 -1.547; H -3.429 4.954 0.427; H -3.448 3.263 2.233; H -2.056 1.257 2.060; In -0.519 -2.772 -2.233; C 1.953 -4.500 -1.351; C 2.652 -5.440 -0.607; C 2.003 -6.167 0.380; C 0.652 -5.955 0.609; C -0.038 -5.009 -0.138; C 0.597 -4.253 -1.126; H 2.486 -3.942 -2.114; H 3.706 -5.606 -0.797; H 2.547 -6.898 0.966; H 0.135 -6.521 1.375; H -1.094 -4.862 0.069; C -2.951 -0.842 -1.690; C -3.974 -0.241 -0.976; C -4.138 -0.521 0.374; C -3.272 -1.397 1.004; C -2.246 -2.001 0.283; C -2.064 -1.746 -1.086; H -2.841 -0.597 -2.740; H -4.638 0.460 -1.467; H -4.931 -0.042 0.934; H -3.382 -1.610 2.061; H -1.580 -2.683 0.801; C -1.355 -2.114 -5.188; C -1.257 -2.158 -6.571; C -0.287 -2.946 -7.173; C 0.572 -3.696 -6.386; C 0.464 -3.651 -5.002; C -0.494 -2.853 -4.375; H -2.118 -1.482 -4.745; H -1.939 -1.576 -7.181; H -0.206 -2.980 -8.253; H 1.328 -4.320 -6.849; H 1.143 -4.251 -4.406"}}, {"species": "InPh3", "name": "triphenylindium", "formula": "C18H15In", "spin": "singlet", "starts_relaxed": {"by the learned potential": 32, "by DFT, until clearly higher": 1}, "in_PBE0-D3(BJ)": {"bonds_to_the_centre": [{"ligand": "Ph", "count": 3, "distances_Å": {"In–C": 2.144}, "bond_order": 0.84, "relaxed_force_constant_N_per_m": 201, "ligand's_intrinsic_charge_e": -0.29}], "angles_degrees": {"C–In–C": [120]}, "centre's_charge_e": {"intrinsic": 0.88, "Bader": 1.27}, "dipole_moment_D": 0.0, "highest_filled_level_eV": -7.14, "orbital_gap_eV": 5.53, "zero_point_energy_kJ_per_mol": 711.4, "entropy_at_298_K_J_per_mol_K": 553, "strongest_harmonic_infrared_bands_[cm⁻¹,km/mol]": [[263, 94], [723, 122], [1104, 73], [3194, 82], [3208, 84]], "atoms_Å": "In 0.000 0.000 0.000; C 1.315 0.506 -2.768; C 1.530 1.126 -3.991; C 0.753 2.214 -4.363; C -0.235 2.679 -3.508; C -0.442 2.058 -2.284; C 0.327 0.959 -1.889; H 1.934 -0.344 -2.499; H 2.304 0.760 -4.655; H 0.918 2.698 -5.318; H -0.845 3.527 -3.795; H -1.220 2.440 -1.631; C -1.598 0.383 2.635; C -2.230 1.069 3.663; C -2.240 2.456 3.667; C -1.620 3.152 2.641; C -0.995 2.461 1.612; C -0.970 1.064 1.588; H -1.602 -0.702 2.654; H -2.714 0.521 4.463; H -2.730 2.994 4.470; H -1.625 4.236 2.640; H -0.518 3.027 0.819; C 0.851 -2.883 -0.781; C 1.264 -4.194 -0.590; C 1.484 -4.671 0.693; C 1.286 -3.835 1.782; C 0.867 -2.526 1.585; C 0.643 -2.023 0.300; H 0.687 -2.531 -1.795; H 1.417 -4.844 -1.444; H 1.809 -5.693 0.845; H 1.457 -4.203 2.787; H 0.718 -1.891 2.452"}}], "notes_on_the_results": {"remarks": ["The dimer is bridged by 1 Ph."]}, "run_times": ["search over shapes, conformers and spins, with the learned potential OrbMol-v2, 2 runs (34 to 68 atoms): 333 to 2,774 s each on 4 vCPUs (AMD EPYC).", "PBE0-D3(BJ) relaxations and vibrations, in the DFT code (68 atoms): 237 s on one H200.", "single points in four functionals, with PBE0's charges and bond orders, in the DFT code (68 atoms): 62 s on one H200.", "PBE0-D3(BJ) relaxations and vibrations, in the DFT code (34 atoms): 642 s on 16 vCPUs (AMD EPYC).", "single points in four functionals, with PBE0's charges and bond orders, in the DFT code (34 atoms): 275 s on 16 vCPUs (AMD EPYC).", "PBE0 single points without and with spin–orbit coupling, in the DFT code (68 atoms): 77 s on 32 vCPUs (AMD EPYC).", "PBE0 single points without and with spin–orbit coupling, in the DFT code (34 atoms): 31 s on 16 vCPUs (AMD EPYC)."]}